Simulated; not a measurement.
{"formula": "K2BaCaCl6", "space_group": "P2_1/c", "property": "refractive index and optical absorption", "method": {"name": "r²SCAN+rVV10 by independent particles, moved to HSE06's gap, without excitons, local fields, phonons or spin–orbit coupling", "program": "dft", "known_error": "In our tests on 54 crystals with direct gaps over 1.2 eV, it missed the refractive index measured below the gap by 3% on average, while Abbe numbers were about a quarter too high, and absorption near the edge was often only half the measured."}, "notes": ["The onsets rest on HSE06's gap, which is too narrow in such halides, and leave out excitons, which lower a real edge and so take back part of that error. In our tests on five, that gap lay from 1.5 eV under the measured edge of absorption to 0.3 above it.", "The remaining notes are on the crystal's structure and ground state.", "The gap of a halide in r²SCAN+rVV10 is typically 25 to 35% too narrow, by our tests."], "values": {"refractive_index_at_long_wavelengths": 1.62, "electronic_permittivity": 2.62, "refractive_index_at_589_nm": 1.64, "birefringence_at_long_wavelengths": 0.007, "birefringence_at_589_nm": 0.007, "abbe_number": 46, "onset_of_direct_absorption_at_1_per_μm_eV": 6.88, "onset_above_band_gap_eV": 0.1, "onset_of_direct_absorption_at_10_per_μm_eV": 7.4, "direct_absorption_at_589_nm_per_μm": 0, "efficiency_of_an_ideal_solar_cell_0.5_μm_thick_by_direct_absorption_percent": 0.0}, "structure": {"cell": {"a": 7.336, "b": 7.903, "c": 12.882, "beta": 124}, "sites": [["K", "4e", 0.2828, 0.0821, 0.7517], ["Ba", "2a", 0, 0, 0], ["Ca", "2d", 0.5, 0, 0.5], ["Cl", "4e", 0.1301, 0.0554, 0.2664], ["Cl", "4e", 0.2674, 0.6799, 0.0671], ["Cl", "4e", 0.4037, 0.2064, 0.0727]], "relaxed_in": "r²SCAN+rVV10", "starting_structure": "a calculated one from the Alexandria database"}, "ground_state": {"method": "r²SCAN+rVV10", "program": "dft", "energy_above_hull_meV_per_atom": 53, "magnetic_order": "none"}, "notes_on_the_results": {"notes": ["Every transition is moved up by 0.74 eV, which makes the least direct gap 6.79 eV, as in HSE06. That is also its band gap, to within 0.02 eV.", "The transition across r²SCAN+rVV10's least direct gap, at Γ, is allowed: its Kane energy 2|p|²/m is 2.32 eV, as a mean over polarisations. Another strong transition lies only 0.12 eV higher, and isn't counted.", "Some polarisation reaches 1 per μm at 6.81 eV, and at 6.93 eV all of them do, a spread of 0.12 eV. The first polarisation lies nearly perpendicular to the ab plane and the last along a, 88° apart.", "Up to 14 eV, the mean ε₂, smoothed by 0.1 eV, has peaks of 4.1 at 8.5 eV, 3.5 at 9.6 eV and 3.4 at 10.5 eV."]}, "run_times": {"this_property": ["HSE06 single point with band energies (20 atoms, 8 k-points, bands at 5 k-points): 28 s on 16 vCPUs (Intel Xeon).", "r²SCAN+rVV10 single point with independent-particle optics (20 atoms, 36 k-points, 217 bands, k·p interpolation between the k-points): 60 s on 16 vCPUs (Intel Xeon).", "r²SCAN+rVV10 single point with independent-particle optics (20 atoms, 36 k-points, 1 k-point for the optics, 86 empty bands): 28 s on 16 vCPUs (Intel Xeon).", "Together these used 31 vCPU-minutes."]}}